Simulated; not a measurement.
{"formula": "NaOH·4H2O", "space_group": "C2", "property": "spin–orbit splittings at the band edges", "method": {"name": "r²SCAN with spin–orbit coupling", "program": "dft", "known_error": "In our tests on 11 semiconductors with no atom heavier than tellurium, r²SCAN's split-off energies were typically 5% under the measured ones (in Carrier and Wei, arXiv:cond-mat/0403409), while its gaps are usually too narrow, and its spin splittings have had only one test against measurement (Sakano et al., arXiv:1205.3005)."}, "notes": ["The bands, and so the gap, were made self-consistent with spin–orbit coupling, with no atom moved.", "Coordinates of k are in the reciprocal axes of the conventional cell.", "The remaining notes are on the crystal's structure and ground state.", "The gap in r²SCAN+rVV10 is typically 20 to 30% too narrow, by our tests."], "values": {"r²SCAN_gap_without_the_coupling_eV": 5.28, "r²SCAN_gap_with_the_coupling_eV": 5.28, "valence_top_at": "near k = (0.04, 0.46, 0.46)", "conduction_bottom_at": "Γ", "valence_spin_splitting_meV": 0, "conduction_spin_splitting_meV": 0, "conduction_spin_splitting_coefficient_α_eV_Å": "under 0.05"}, "structure": {"cell": {"a": 15.179, "b": 4.043, "c": 9.282, "beta": 116.62}, "sites": [["Na", "4c", 0.0455, 0, 0.3588], ["O", "4c", 0.0217, 0.5013, 0.2115], ["O", "4c", 0.1088, 0.0015, 0.6421], ["O", "4c", 0.1496, 0.5027, 0.0712], ["O", "4c", 0.2084, 0.0054, 0.4018], ["O", "4c", 0.2246, 0.5015, 0.8226], ["H", "4c", 0.0417, 0.5022, 0.886], ["H", "4c", 0.0712, 0.5002, 0.1703], ["H", "4c", 0.1487, 0.194, 0.7029], ["H", "4c", 0.1486, 0.8092, 0.7033], ["H", "4c", 0.1943, 0.3055, 0.1096], ["H", "4c", 0.1946, 0.6995, 0.1097], ["H", "4c", 0.1989, 0.502, 0.9013], ["H", "4c", 0.2331, 0.0064, 0.321], ["H", "4c", 0.2405, 0.1964, 0.4739]], "relaxed_in": "r²SCAN+rVV10", "starting_structure": "a calculated one from the Materials Project"}, "ground_state": {"method": "r²SCAN+rVV10", "program": "dft", "energy_above_hull_meV_per_atom": 0, "magnetic_order": "none"}, "notes_on_the_results": {"notes": ["Without the coupling, neither edge is a threefold level that lies clear of the other bands, so no split-off energy is given.", "Spins at the valence edge: the band's two branches lie within 1 meV of each other. The edge is a valley away from the k-points at which time reversal makes them meet, so it has no linear coefficient.", "Spins at the conduction edge: the band's two branches lie within 1 meV of each other. Near Γ they have no splitting that is linear in k, or one with a coefficient under 0.05 eV Å."]}, "run_times": {"this_property": ["r²SCAN single point (30 atoms, 48 k-points): 21 s on 4 vCPUs (Intel Xeon).", "r²SCAN single point (30 atoms, 160 k-points): 11 s on 16 vCPUs (Intel Xeon).", "r²SCAN single point with band energies, 2 runs (30 atoms, 48 k-points): 7 s (bands at 86 k-points) and 11 s (bands at 28 k-points) on 16 vCPUs.", "r²SCAN+SOC single point with band energies (30 atoms, 48 k-points, with a search for the band edges over many further k-points): 44 s on 16 vCPUs (Intel Xeon).", "Together these used 21 vCPU-minutes."]}}